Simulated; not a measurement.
{"formula": "CaMgCrO4F", "space_group": "C2/c", "property": "refractive index and optical absorption", "method": {"name": "r²SCAN+U by independent particles, moved to HSE06's gap, without excitons, local fields, phonons or spin–orbit coupling", "program": "dft", "known_error": "We have no test on magnets, and in our tests on 54 other crystals with direct gaps over 1.2 eV, it missed the refractive index measured below the gap by 3% on average."}, "notes": ["The onsets share the error of HSE06's gap. In our tests on 44 magnetic insulators of 3d metals, HSE06 missed the measured gap, mostly an edge of absorption, by 0.7 eV on average, and was usually too wide.", "Coordinates of k are in the reciprocal axes of the conventional cell.", "The remaining notes are on the crystal's structure and ground state.", "r²SCAN+U can choose the wrong magnetic order, or give one to a crystal that really has none."], "caution": "Some of these results are doubtful; see the notes after them.", "structure": {"cell": {"a": 6.661, "b": 8.969, "c": 7.075, "beta": 112.92}, "sites": [["Ca", "4e", 0, 0.3323, 0.25], ["Mg", "4a", 0, 0, 0], ["Cr", "4e", 0, 0.6777, 0.25], ["O", "8f", 0.1128, 0.212, 0.6205], ["O", "8f", 0.1742, 0.441, 0.922], ["F", "4e", 0, 0.0813, 0.25]], "relaxed_in": "r²SCAN+U (U = 1 eV on Cr)", "starting_structure": "a calculated one from the Open Quantum Materials Database"}, "values": {"refractive_index_at_long_wavelengths": 1.87, "electronic_permittivity": 3.48, "refractive_index_at_589_nm": 1.92, "refractive_index_at_589_nm_by_polarisation": {"perpendicular to the ab plane": 1.89, "along a": 1.93, "along b": 1.96}, "birefringence_at_long_wavelengths": 0.05, "birefringence_at_589_nm": 0.07, "abbe_number": null, "onset_of_direct_absorption_at_1_per_μm_eV": 2.64, "onset_above_band_gap_eV": 0.11, "onset_of_direct_absorption_at_10_per_μm_eV": 4.71, "direct_absorption_at_589_nm_per_μm": 0, "efficiency_of_an_ideal_solar_cell_0.5_μm_thick_by_direct_absorption_percent": 4.4}, "ground_state": {"method": "r²SCAN+U", "program": "dft", "energy_above_hull_meV_per_atom": 51, "magnetic_order": "antiferromagnetic", "kind_of_order_is_decided_in_this_method": false}, "notes_on_the_results": {"notes": ["Every transition is moved up by 1.82 eV, which makes the least direct gap 2.64 eV, as in HSE06. The band gap in HSE06 is 2.52 eV, and without phonons nothing is absorbed between the two.", "The transition across r²SCAN+U's least direct gap, at a point near k = (0.32, 0, −0.28), is weak: its Kane energy 2|p|²/m is 0.02 eV, as a mean over polarisations. No transition at that point up to 3.0 eV higher has a mean Kane energy of 1 eV.", "The polarisations' onsets lie close together: their spread, from where one reaches 1 per μm to where all do, is 0.03 eV.", "Up to 10 eV, the mean ε₂, smoothed, has peaks of 0.62 at 2.7 eV, 2.1 at 5.0 eV, 1.8 at 6.0 eV and 5.0 at 8.6 eV.", "The mean index rises by 0.1137 from 656 to 486 nm, for an Abbe number of 8.1, which doesn't count, since the crystal absorbs at or near those wavelengths.", "Sunlight (AM1.5G) offers 5.9 mA/cm² above the band gap of 2.52 eV, of which a film 500 nm thick on a mirror, with no reflection at its front, absorbs 2.2 by direct transitions. With only the radiative loss of a perfect absorber with that gap, a film's efficiency would be 4.4%. That is as uncertain as the absorption near the edge.", "The shift exceeds the gap that it corrects, so the strength of the absorption near the edge is uncertain. Where that absorption is strong, the index is uncertain too, even at long wavelengths. In a magnet one shift for all transitions is crude, and those within an ion's own shell, which colour many such crystals, are missing.", "The remaining notes are on the crystal's structure and ground state.", "The magnetic order is undecided, since the lowest states are too close to rank with confidence.", "The gap depends on the order: in r²SCAN+U and on the same k-points, another state, with a net moment of 1.0 μB per formula unit, has a gap that is 0.27 eV narrower.", "In our tests on oxides of tetravalent or pentavalent Cr, so narrow a gap in r²SCAN with a U was typically a quarter of HSE06's. So it may be several times too narrow, though the only one that we could set against measurement was too wide."]}, "run_times": {"this_property": ["HSE06 single point with band energies (16 atoms, 45 k-points, bands at 7 k-points, spin-polarised): 74 s on 16 vCPUs (AMD EPYC).", "r²SCAN+U single point with independent-particle optics, 2 runs (16 atoms, 245 k-points, spin-polarised): 71 s (1 k-point for the optics, 41 empty bands) and 19 min (65 empty bands) on 16 vCPUs (AMD EPYC).", "Together these used 5.7 vCPU-hours."]}}